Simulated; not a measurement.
{"formula": "Ba4CePd3O12", "space_group": "C2/m", "property": "band gap", "method": {"name": "HSE06, without phonons or spin–orbit coupling, but for the values that name the coupling", "program": "dft", "known_error": "In our three tests on gaps that end in an empty f level, HSE06 without spin–orbit coupling lay 0 to 1.1 eV above the measured optical gap."}, "notes": ["If this gap lies between the filled and the empty d levels of Pd, excitations within that shell can absorb light far below it.", "HSE06's band edges were sought on its k-mesh, at points where the ground state's bands lie at or near their edges, and where its own levels pointed to a narrower gap. So a place that symmetry doesn't fix is usually taken from those bands, and is only rough.", "Coordinates of k are in the reciprocal axes of the conventional cell."], "values": {"band_gap_eV": 3.42, "gap_type": "indirect", "valence_top_at": "zone-boundary point k = (0.5, 0.5, −0.5)", "conduction_bottom_at": "near k = (0.83, 0.33, −0.22)", "least_direct_gap_eV": 3.49, "least_direct_gap_at": "zone-boundary point k = (0.5, 0.5, −0.5)", "band_gap_with_spin_orbit_eV": 3.39}, "structure": {"cell": {"a": 10.16, "b": 5.864, "c": 10.807, "beta": 112.06}, "sites": [["Ba", "4i", 0.1311, 0, 0.3847], ["Ba", "4i", 0.2737, 0, 0.8527], ["Ce", "2a", 0, 0, 0], ["Pd", "2d", 0, 0.5, 0.5], ["Pd", "4i", 0.428, 0, 0.237], ["O", "4i", 0.2325, 0, 0.0999], ["O", "4i", 0.3786, 0, 0.6103], ["O", "8j", 0.0137, 0.2577, 0.8588], ["O", "8j", 0.1154, 0.2745, 0.6399]], "relaxed_in": "r²SCAN", "starting_structure": "a guess, made by putting other elements into another crystal's structure, and relaxing or resizing it with learned potentials"}, "ground_state": {"method": "r²SCAN", "program": "dft", "energy_above_hull_meV_per_atom": 0, "band_gap_eV": 2.02, "magnetic_order": "none"}, "notes_on_the_results": {"notes": ["The gap with spin–orbit coupling is HSE06's, less the 0.03 eV that the coupling takes from the gap in r²SCAN on this structure."]}, "run_times": {"this_property": ["HSE06 single point with band energies (20 atoms, 32 k-points, bands at 2 k-points): 2.0 min on 16 vCPUs (AMD EPYC).", "r²SCAN+SOC single point with band energies (20 atoms, 32 k-points, with a search for the band edges over many further k-points): 21 s on 16 vCPUs (AMD EPYC).", "Together these used 37 vCPU-minutes.", "Of these, the runs added for a study of the band edges with spin–orbit coupling (methods run: r²SCAN+SOC) used 5.6 vCPU-minutes.", "A calculation may also rest on runs that weren't added for it."]}}